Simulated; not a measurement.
{"formula": "Bi2CuVO7", "space_group": "P-1", "property": "spin–orbit splittings at the band edges", "method": {"name": "r²SCAN with spin–orbit coupling", "program": "dft", "known_error": "In our tests on 11 semiconductors with no atom heavier than tellurium, r²SCAN's split-off energies were typically 5% under the measured ones (in Carrier and Wei, arXiv:cond-mat/0403409), while its gaps are usually too narrow, and its spin splittings have had only one test against measurement (Sakano et al., arXiv:1205.3005)."}, "notes": ["The bands, and so the gap, were made self-consistent with spin–orbit coupling, with no atom moved.", "The crystal has an inversion, which with time reversal keeps every level twofold, so no band's spins are split.", "Coordinates of k are in the reciprocal axes of the conventional cell.", "The remaining notes are on the crystal's structure and ground state.", "r²SCAN binds monovalent Cu in oxides too weakly against divalent Cu and the metal, by about 0.1 eV for each Cu atom in our test against measurement. So it makes Cu₂O unstable against CuO and Cu, though the real one is stable.", "r²SCAN puts Cu's and Ag's filled d levels too high, so such a compound's gap is typically 0.8 to 1.5 eV too narrow, and can close."], "values": {"r²SCAN_gap_without_the_coupling_eV": 0.14, "r²SCAN_gap_with_the_coupling_eV": 0.1, "valence_top_at": "near k = (0.38, 0.14, 0.18)", "conduction_bottom_at": "near k = (−0.04, 0.08, 0.46)", "valence_spin_splitting_meV": 0, "valence_spin_splitting_coefficient_α_eV_Å": 0, "conduction_spin_splitting_meV": 0, "conduction_spin_splitting_coefficient_α_eV_Å": 0}, "structure": {"cell": {"a": 5.992, "b": 7.162, "c": 7.711, "alpha": 90.22, "beta": 107.29, "gamma": 107.52}, "sites": [["Bi", "2i", 0.4613, 0.1155, 0.7729], ["Bi", "2i", 0.4738, 0.3715, 0.2069], ["Cu", "1a", 0, 0, 0], ["Cu", "1c", 0, 0.5, 0], ["V", "2i", 0.1124, 0.7692, 0.4233], ["O", "2i", 0.0569, 0.2648, 0.064], ["O", "2i", 0.2083, 0.3084, 0.6813], ["O", "2i", 0.2091, 0.7884, 0.66], ["O", "2i", 0.2395, 0.9955, 0.3687], ["O", "2i", 0.2513, 0.6243, 0.3517], ["O", "2i", 0.3263, 0.0697, 0.022], ["O", "2i", 0.3364, 0.5957, 0.0167]], "relaxed_in": "r²SCAN", "starting_structure": "a calculated one from the Alexandria database"}, "ground_state": {"method": "r²SCAN", "program": "dft", "energy_above_hull_meV_per_atom": 53, "magnetic_order": "none"}, "notes_on_the_results": {"notes": ["Without the coupling, neither edge is a threefold level that lies clear of the other bands, so no split-off energy is given."]}, "run_times": {"this_property": ["r²SCAN+SOC single point with band energies (22 atoms, 60 k-points, with a search for the band edges over many further k-points): 37 s on 16 vCPUs (AMD EPYC)."]}}